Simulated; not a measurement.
{"formula": "Ba2FeHfO6", "space_group": "Fm-3m", "property": "lattice thermal conductivity", "of": {"temperature_K": 300}, "method": {"name": "harmonic phonons by finite displacements in r²SCAN+U", "program": "Our DFT code for the forces and phonopy 4.13 for the interpolation, with our own scripts for the force constants and sums", "known_error": "In our tests of r²SCAN, 11 of 136 crystals with a measured structure had an imaginary mode, and in 7 crystals whose lowest mode was at 20i to 73i cm⁻¹, VASP's lay within 9 cm⁻¹ of it."}, "notes": ["Its magnetic state has less symmetry than its space group, as has any distortion that comes with it, which can split modes, and where it makes two kinds of one named point, the softer is listed.", "The electrons are smeared by 0.15 eV, which weakens any anomaly that comes from the Fermi surface.", "r²SCAN can invent an imaginary mode in a magnetic metal: in our test it gave a stable ferromagnet (hcp Co) a large one, in two programs.", "The k-points can move a metal's low modes far: in our tests a denser mesh raised one by half in one metal, and made a large imaginary one real in another.", "The values leave out spin–orbit coupling.", "The remaining notes are on the crystal's structure and ground state.", "r²SCAN+U can choose the wrong magnetic order, or give one to a crystal that really has none."], "caution": "Some of these results are doubtful; see the notes after them.", "values": {"conductivity_W_per_m_K": null}, "structure": {"cell": {"a": 8.134}, "sites": [["Ba", "8c", 0.25, 0.25, 0.25], ["Fe", "4a", 0, 0, 0], ["Hf", "4b", 0.5, 0.5, 0.5], ["O", "24e", 0.2446, 0, 0]], "relaxed_in": "r²SCAN+U (U = 2.5 eV on Fe)", "starting_structure": "a calculated one from the Alexandria database"}, "ground_state": {"method": "r²SCAN+U", "program": "our DFT code", "energy_above_hull_meV_per_atom": 55, "magnetic_order": "antiferromagnetic"}, "notes_on_the_results": {"notes": ["No conductivity was calculated, since the Boltzmann equation needs every phonon to be real.", "The imaginary modes weren't calculated again with more k-points, although too few can make one where the bands are steep.", "There are imaginary modes at 1 of the 4 wavevectors that were calculated. The lowest calculated mode is 300i cm⁻¹ at L. It has 93% of its kinetic energy on O. O moves furthest. So the crystal, as calculated, would distort at 0 K.", "The remaining notes are on the crystal's structure and ground state.", "The Fe ions lie on a symmetry axis and, by a rough count from the net moment, may have their d level partly filled, and no run started from a Jahn–Teller distortion that alternates from ion to ion. So r²SCAN+U could have missed a gap that needs such a distortion, or an order of the orbitals or charges.", "The crystal comes out as a metal with its U, which suits insulators: a U favours moments, and an order of charges or orbitals that would open a gap can be missed."]}, "run_times": {"this_property": ["Our DFT code, r²SCAN+U single point, 30 runs (spin-polarised): from 21 s (20 atoms, 256 k-points) to 4.4 min (40 atoms, 128 k-points) on 16 vCPUs, summing to 59 min.", "phonopy, phonon spectrum and thermal properties from given force constants (10 atoms): 3 s on 4 vCPUs (AMD EPYC).", "phonopy, phonon density of states from given force constants (10 atoms): 3 s on 4 vCPUs (AMD EPYC).", "Together these used 16 vCPU-hours."]}}